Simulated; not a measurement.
{"formula": "SrScZn2", "space_group": "P4/mmm", "property": "electric field gradients and quadrupole couplings", "method": {"name": "r²SCAN", "program": "dft", "known_error": "In our tests on 74 crystals, 83 quadrupole couplings of various elements lay typically 10% from the measured ones, and within 25% four times in five, though small ones can be far off."}, "notes": ["The gradients are for atoms at rest. Vzz is the tensor's principal value of largest size. A coupling is the size of eQVzz/h, for the isotope's tabulated quadrupole moment Q (Stone, IAEA, INDC(NDS)-0833, 2021)."], "caution": "Some of these results are doubtful; see the notes after them.", "values": {"sites": {"Sr": {"Vzz_1e21_V_per_m2": -5.73, "asymmetry": 0.0, "isotope": "87Sr", "quadrupole_coupling_size_MHz": 42.3, "highest_NQR_line_MHz": 7.04}, "Sc": {"Vzz_1e21_V_per_m2": 3.17, "asymmetry": 0.0, "Vzz_axis": "along c", "isotope": "45Sc", "quadrupole_coupling_size_MHz": 16.8, "highest_NQR_line_MHz": 3.61}, "Zn": {"Vzz_1e21_V_per_m2": -1.54, "asymmetry": 0.0, "isotope": "67Zn", "quadrupole_coupling_size_MHz": 4.53, "highest_NQR_line_MHz": 1.36}}}, "structure": {"cell": {"a": 3.567, "c": 7.249}, "sites": [["Sr", "1a", 0, 0, 0], ["Sc", "1b", 0, 0, 0.5], ["Zn", "2h", 0.5, 0.5, 0.3086]], "relaxed_in": "r²SCAN", "starting_structure": "a calculated one from the Alexandria database"}, "ground_state": {"method": "r²SCAN", "program": "dft", "energy_above_hull_meV_per_atom": 75, "magnetic_order": "none"}, "notes_on_the_results": {"notes": ["At Sr and Zn, a coarser mesh of k-points may change the gradient by up to a quarter, or by 0.04 × 10²¹ V/m² where it is small."]}, "run_times": {"this_property": ["r²SCAN single point with electric field gradients (4 atoms, 10,648 k-points): 14 s on 16 vCPUs (AMD EPYC).", "r²SCAN single point with electric field gradients (4 atoms, 4,096 k-points): 24 s on 4 vCPUs (AMD EPYC).", "Together these used 5.3 vCPU-minutes."]}}